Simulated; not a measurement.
{"formula": "PtTe2", "space_group": "Pnma", "property": "optical response and colour of a metal", "method": {"name": "r²SCAN+rVV10", "program": "dft", "known_error": "In our tests on 21 metals, its reflectance near 633 nm missed the measured one by 4 percentage points in the median, but by 19 to 28 in copper, TiN and AuAl₂, and in an earlier test by 38 in VN."}, "notes": ["The spectrum is that of independent particles, without local fields or spin–orbit coupling. The free electrons' damping isn't calculated, but taken as 0.1 eV. The transitions between bands are smeared by 0.1 eV, and their lifetimes, which would smooth peaks and dips, are left out.", "A reflectance is a flat surface's at normal incidence, and the colour is that of its mirror reflection in daylight. They and ε are means over polarisations. The film is free-standing and has that mean ε, and the sunlight is AM1.5G. The sphere is far smaller than the wavelength, and a value for a range is a mean over photon energy.", "The lowest plasmon is taken as the first energy at which ε₁ rises through zero with an ε₂ under 2, or under 5 if that zero is sharp. The strongest peak of energy loss can lie far higher. Over 8 eV ε₁ often grazes zero, so the plasmon can be many eV wide, and another zero could have counted. Its energy hasn't been tested against measurement."], "values": {"unscreened_plasma_energy_of_free_electrons_eV": 3.42, "least_unscreened_plasma_energy_over_polarisations_eV": 3.13, "polarisation_of_plasmon_and_onset": "along a", "lowest_plasmon_eV": 18.42, "interband_onset_eV": null, "reflectance_percent": {"450 nm": 59, "550 nm": 61, "633 nm": 58, "650 nm": 59}, "permittivity_at_633_nm": {"ε1": -1.6, "ε2": 26}, "interband_ε2": {"0.5 eV": 64, "0.75 eV": 47, "1 eV": 33, "1.25 eV": 29, "1.5 eV": 32, "2 eV": 26, "3 eV": 14, "5 eV": 6.9}, "plasmonic_quality_−ε1/ε2_at_633_nm": 0.06, "colour_CIELAB": {"L*": 82, "a*": -1, "b*": 1, "C*": 2}, "sunlight_absorbed_by_an_opaque_piece_percent": 40, "daylight_through_a_10_nm_film_percent": 19, "width_of_hyperbolic_range_eV": 0.0, "absorption_of_a_small_sphere_in_water_um2_per_um3": {"400 to 700 nm": 14, "700 to 1350 nm": 4.3}, "mean_interband_ε2_from_800_to_2500_nm": 38}, "measured": ["Measured on PtTe2 (P-3m1): plasma energy 3.43 eV (in the basal plane, 10 K, Drude-Lorentz fit to infrared conductivity).", "Measured on PtTe2 (P-3m1): plasma energy 3.43 eV (in the basal plane, at 10 K, from infrared reflectivity, on a single crystal)."], "structure": {"cell": {"a": 13.92, "b": 4.047, "c": 5.352}, "sites": [["Pt", "4c", 0.1274, 0.25, 0.0046], ["Te", "4c", 0.3056, 0.25, 0.2225], ["Te", "4c", 0.4563, 0.25, 0.7554]], "relaxed_in": "r²SCAN+rVV10", "starting_structure": "a calculated one from the Alexandria database"}, "ground_state": {"method": "r²SCAN+rVV10", "program": "dft", "energy_above_hull_meV_per_atom": 66, "magnetic_order": "none"}, "notes_on_the_results": {"notes": ["The free electrons' plasma energy is 3.42 eV (3.7 along a, 3.1 along b and 3.4 along c). The plasmon is given for light polarised along a, where the crystal conducts best. That polarisation's ε₁ first rises through zero at 1.15 eV, but with an ε₂ of 36 that is too damped to count as a plasmon. The lowest zero that is sharp, or has little loss, is the plasmon at 18.42 eV.", "For light polarised along a, the ε₂ of the transitions between bands is already over 1 at 0.3 eV, the lowest energy that is looked at, so no onset is given. A clear window, in which it stays under 1 just above the plasmon, is looked for only where the plasmon lies under 5 eV.", "At 633 nm, by axis, ε is −9.4 + 31i along a, 3.3 + 22i along b and 1.3 + 25i along c. Depending on the polarisation, it reflects 66% along a, 53% along b and 56% along c, a contrast of 14 points by the unrounded values.", "The absorption of a small sphere of it in water has no strong, clear peak between 0.5 and 5 eV, but rises to 65 μm² per μm³ by 5 eV. The sphere's plasmon needs ε₁ near −3.5 and a small ε₂.", "From 4.73 eV to 5.43 eV, ε₁ is negative for one polarisation and positive for another, and that is the widest of several such stretches. But to count as hyperbolic it has to be larger in size than ε₂ in both, and no such range is 0.05 eV wide. Within that stretch it comes nearest at 5.04 eV, where ε is −0.59 + 7.6i along a, 0.76 + 7.1i along b and −1.2 + 6.1i along c.", "The remaining notes are on the crystal's structure and ground state.", "The crystal lies 66 meV per atom above another structure of this formula, a measured one (COD 1537197) in space group P-3m1."]}, "run_times": {"this_property": ["r²SCAN+rVV10 single point with independent-particle optics (12 atoms, 216 k-points, 108-point k-mesh for the optics, 206 bands, k·p interpolation between the k-points): 68 s on 16 vCPUs (Intel Xeon)."]}}